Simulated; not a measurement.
{"formula": "BaPdPb2Sn", "space_group": "I4mm", "property": "band gap", "method": {"name": "HSE06, without phonons or spin–orbit coupling", "program": "dft", "known_error": "In our tests HSE06 closed several narrow gaps, of up to 0.3 eV, and an optical one of 0.75 eV. A zero can also be false where the real crystal has a lower symmetry."}, "values": {"band_gap_eV": 0.0, "band_gap_with_spin_orbit_eV": null}, "structure": {"cell": {"a": 5.036, "c": 11.484}, "sites": [["Ba", "2a", 0, 0, 0], ["Pd", "2a", 0, 0, 0.3561], ["Pb", "4b", 0, 0.5, 0.2507], ["Sn", "2a", 0, 0, 0.5846]], "relaxed_in": "r²SCAN", "starting_structure": "a calculated one from the Open Quantum Materials Database"}, "ground_state": {"method": "r²SCAN", "program": "dft", "energy_above_hull_meV_per_atom": 0, "band_gap_eV": 0.0, "band_gap_with_spin_orbit_eV": 0.0, "magnetic_order": "none"}, "notes_on_the_results": {"notes": ["HSE06 with spin–orbit coupling wasn't run, since so plain a metal would have no gap with it either."]}, "run_times": {"this_property": ["HSE06 single point with band energies (5 atoms, 147 k-points, bands at 9 k-points): 69 s on 16 vCPUs (Intel Xeon)."]}}